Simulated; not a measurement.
{"formula": "Ba3GeO5", "space_group": "R3m", "property": "band gap", "method": {"name": "HSE06, without phonons or spin–orbit coupling, but for the values that name the coupling", "program": "dft"}, "values": {"band_gap_eV": 4.1, "gap_type": "direct", "valence_top_at": "Γ", "conduction_bottom_at": "Γ", "least_direct_gap_eV": 4.1, "band_gap_with_spin_orbit_eV": 4.09}, "structure": {"cell": {"a": 7.97, "c": 28.651}, "sites": [["Ba", "9b", 0.1569, 0.8431, 0], ["Ba", "9b", 0.1709, 0.8291, 0.7739], ["Ba", "9b", 0.1718, 0.8282, 0.5516], ["Ge", "3a", 0, 0, 0.226], ["Ge", "3a", 0, 0, 0.443], ["Ge", "3a", 0, 0, 0.6618], ["O", "3a", 0, 0, 0.0584], ["O", "3a", 0, 0, 0.288], ["O", "3a", 0, 0, 0.5042], ["O", "3a", 0, 0, 0.6004], ["O", "3a", 0, 0, 0.8185], ["O", "3a", 0, 0, 0.9421], ["O", "9b", 0.1208, 0.8792, 0.6819], ["O", "9b", 0.2122, 0.7878, 0.0898], ["O", "9b", 0.2125, 0.7875, 0.872]], "relaxed_in": "r²SCAN", "starting_structure": "a calculated one from the Materials Project"}, "ground_state": {"method": "r²SCAN", "program": "dft", "energy_above_hull_meV_per_atom": 60, "band_gap_eV": 3.16, "magnetic_order": "none"}, "notes_on_the_results": {"notes": ["The gap with spin–orbit coupling is HSE06's, less the 0.01 eV that the coupling takes from the gap in r²SCAN on this structure.", "The remaining notes are on the crystal's structure and ground state.", "The crystal lies 60 meV per atom above another structure of this formula, one from the Materials Project in space group P4/ncc."], "on_the_method": {"known_error": "In our tests on crystals other than halides to which it gave 4 to 6 eV, HSE06 missed 14 measured band gaps by 0.4 eV on average, nearly always too narrow, and 28 edges of absorption by as much, either way."}}, "run_times": {"this_property": ["HSE06 single point with band energies (27 atoms, 16 k-points, bands at 2 k-points): 69 s on 16 vCPUs (AMD EPYC).", "r²SCAN+SOC single point with band energies (27 atoms, 25 k-points, with a search for the band edges over many further k-points): 2.1 min on 16 vCPUs (AMD EPYC).", "Together these used 52 vCPU-minutes.", "Of these, the runs added for a study of the band edges with spin–orbit coupling (methods run: r²SCAN+SOC) used 34 vCPU-minutes.", "A calculation may also rest on runs that weren't added for it."]}}